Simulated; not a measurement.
{"formula": "ZrTaV2Ge2", "space_group": "P4mm", "property": "electric field gradients and quadrupole couplings", "method": {"name": "r²SCAN", "program": "dft", "known_error": "In our tests on 74 crystals, none a known magnet or with a U, 83 quadrupole couplings lay typically 10% from the measured ones, but small ones can be far off, and in four salts with nearly degenerate d orbitals Fe's Mössbauer splittings were mostly 1.6 to 3 times too large."}, "notes": ["The gradients are for atoms at rest. Vzz is the tensor's principal value of largest size. A coupling is the size of eQVzz/h, for the isotope's tabulated quadrupole moment Q (Stone, IAEA, INDC(NDS)-0833, 2021). A site's number counts its element's sites in the structure's order.", "Spin–orbit coupling is left out, which can move the gradients at and beside Ta. In our tests it moved some heavy elements' by next to nothing, and Bi's in Bi₂Se₃ by over half.", "The gradients are those of the magnetic state, whose order, uneven filling of the orbitals or slight distortion can give a site a gradient or an asymmetry that the structure's symmetry forbids. Where it makes a site's atoms differ, the largest is given. An NQR line leaves out the hyperfine field of that order, which would split it."], "caution": "Some of these results are doubtful; see the notes after them.", "values": {"sites": {"Zr": {"Vzz_1e21_V_per_m2": -3.33, "asymmetry": 0.0, "isotope": "91Zr", "quadrupole_coupling_size_MHz": 14.2, "highest_NQR_line_MHz": 4.25}, "Ta": {"Vzz_1e21_V_per_m2": -15.2, "asymmetry": 0.0, "isotope": "181Ta", "quadrupole_coupling_size_MHz": 1162, "highest_NQR_line_MHz": 249}, "V": {"Vzz_1e21_V_per_m2": 1.05, "asymmetry": 0.14, "Vzz_axis": "along c", "isotope": "51V", "quadrupole_coupling_size_MHz": 1.31, "highest_NQR_line_MHz": 0.281}, "Ge1": {"Vzz_1e21_V_per_m2": -2.9, "asymmetry": 0.0, "isotope": "73Ge", "quadrupole_coupling_size_MHz": 13.7, "highest_NQR_line_MHz": 2.29}, "Ge2": {"Vzz_1e21_V_per_m2": 0.63, "asymmetry": 0.0, "isotope": "73Ge", "quadrupole_coupling_size_MHz": 2.98, "highest_NQR_line_MHz": 0.496}}}, "structure": {"cell": {"a": 3.648, "c": 7.218}, "sites": [["Zr", "1a", 0, 0, 0], ["Ta", "1b", 0.5, 0.5, 0.2734], ["V", "2c", 0.5, 0, 0.6308], ["Ge", "1a", 0, 0, 0.379], ["Ge", "1b", 0.5, 0.5, 0.8854]], "relaxed_in": "r²SCAN", "starting_structure": "a calculated one from the Open Quantum Materials Database"}, "ground_state": {"method": "r²SCAN", "program": "dft", "energy_above_hull_meV_per_atom": 23, "magnetic_order": "antiferromagnetic"}, "notes_on_the_results": {"notes": ["By Löwdin's projections, V's d orbitals hold 4.01 electrons, and dxy + dx²−y² − (dxz + dyz)/2 − dz² is +0.11, with z along the axis of Vzz. These counts move charge from anions to cations, so they compare only between sites with like neighbours, and to about 0.03 electron. A positive imbalance makes Vzz more positive, but uneven p orbitals, which aren't counted, often outweigh it.", "At Zr, Ta, Ge1 and Ge2, a coarser mesh of k-points may change the gradient by up to a quarter, or by 0.04 × 10²¹ V/m² where it is small.", "The remaining notes are on the crystal's structure and ground state.", "Only some starts reach its moments, and DFT often gives such a metal moments that the real one lacks, so this one's may not be real."]}, "run_times": {"this_property": ["r²SCAN single point with electric field gradients, 2 runs (6 atoms, spin-polarised): 94 s (1,960 k-points) and 2.8 min (3,872 k-points) on 16 vCPUs (AMD EPYC).", "r²SCAN single point (6 atoms, 968 k-points, spin-polarised): 2.9 min on 4 vCPUs (AMD EPYC).", "Together these used 81 vCPU-minutes."]}}